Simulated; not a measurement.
{"formula": "Sn5TeSe4", "space_group": "I4", "property": "electric field gradients and quadrupole couplings", "method": {"name": "r²SCAN+rVV10", "program": "dft", "known_error": "In our tests on 74 crystals, 83 quadrupole couplings of various elements lay typically 10% from the measured ones, and within 25% four times in five, though small ones can be far off."}, "notes": ["The gradients are for atoms at rest. Vzz is the tensor's principal value of largest size. A site's number counts its element's sites in the structure's order.", "Spin–orbit coupling is left out, which can move the gradients at and beside Sn and Te. In our tests it moved some heavy elements' by next to nothing, and Bi's in Bi₂Se₃ by over half.", "The remaining notes are on the crystal's structure and ground state.", "The ground state's two gaps alone don't show whether spin–orbit coupling has inverted the bands.", "With spin–orbit coupling a gap in r²SCAN+rVV10 is usually too narrow, unless the bands are inverted, so it needn't be nearer the real one than the gap without."], "caution": "Some of these results are doubtful; see the notes after them.", "values": {"sites": {"Sn1": {"Vzz_1e21_V_per_m2": -7.27, "asymmetry": 0.0}, "Sn2": {"Vzz_1e21_V_per_m2": -1.46, "asymmetry": 0.89}, "Te": {"Vzz_1e21_V_per_m2": 1.72, "asymmetry": 0.0}, "Se": {"Vzz_1e21_V_per_m2": -2.82, "asymmetry": 0.34, "Vzz_axis": "at right angles to c (towards a neighbouring Sn)"}}}, "structure": {"cell": {"a": 9.589, "c": 6.144}, "sites": [["Sn", "2a", 0, 0, 0], ["Sn", "8c", 0.1083, 0.3071, 0.5275], ["Te", "2a", 0, 0, 0.489], ["Se", "8c", 0.1074, 0.2948, 0.9859]], "relaxed_in": "r²SCAN+rVV10", "starting_structure": "a calculated one from the Alexandria database"}, "ground_state": {"method": "r²SCAN+rVV10", "program": "dft", "energy_above_hull_meV_per_atom": 44, "magnetic_order": "none"}, "notes_on_the_results": {"notes": ["By Löwdin's projections, Se's p orbital along the axis of Vzz holds 1.53 electrons, and the two across it 1.48 each on average. These counts move charge from anions to cations, so they compare only between sites with like neighbours, and to about 0.03 electron. In our tests an imbalance of under 0.2 electron followed the gradient poorly.", "Where the asymmetry is near 1, Vzz's sign and axis say little.", "The remaining notes are on the crystal's structure and ground state.", "In r²SCAN+rVV10, a gap as narrow as this crystal's is often half the real one, or less."]}, "run_times": {"this_property": ["r²SCAN+rVV10 single point with electric field gradients (10 atoms, 160 k-points): 36 s on 4 vCPUs (AMD EPYC).", "r²SCAN+rVV10 single point (10 atoms, 160 k-points): 48 s on 4 vCPUs (AMD EPYC).", "Together these used 5.6 vCPU-minutes."]}}